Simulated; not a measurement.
{"formula": "K2MnVCl6", "space_group": "P2_1/c", "property": "electric field gradients and quadrupole couplings", "method": {"name": "r²SCAN+U (U = 1.7 eV on Mn and 1 eV on V)", "program": "dft", "known_error": "In our tests on 74 crystals, none a known magnet or with a U, 83 quadrupole couplings lay typically 10% from the measured ones, but small ones can be far off, and in four salts with nearly degenerate d orbitals Fe's Mössbauer splittings were mostly 1.6 to 3 times too large."}, "notes": ["The gradients are for atoms at rest. Vzz is the tensor's principal value of largest size. A coupling is the size of eQVzz/h, for the isotope's tabulated quadrupole moment Q (Stone, IAEA, INDC(NDS)-0833, 2021). A site's number counts its element's sites in the structure's order.", "The gradients are those of the magnetic state, whose order, uneven filling of the orbitals or slight distortion can give a site a gradient or an asymmetry that the structure's symmetry forbids. Where it makes a site's atoms differ, the largest is given. An NQR line leaves out the hyperfine field of that order, which would split it.", "The remaining notes are on the crystal's structure and ground state.", "In our tests on five chlorides and bromides, the gap in r²SCAN with a U was up to 1.5 eV too narrow.", "r²SCAN+U can choose the wrong magnetic order, or give one to a crystal that really has none."], "caution": "Some of these results are doubtful; see the notes after them.", "structure": {"cell": {"a": 6.942, "b": 7.072, "c": 12.12, "beta": 124.9}, "sites": [["K", "4e", 0.2644, 0.0528, 0.7501], ["Mn", "2a", 0, 0, 0], ["V", "2d", 0.5, 0, 0.5], ["Cl", "4e", 0.185, 0.0061, 0.2513], ["Cl", "4e", 0.2413, 0.7063, 0.0334], ["Cl", "4e", 0.3285, 0.209, 0.0334]], "relaxed_in": "r²SCAN+U (U = 1.7 eV on Mn and 1 eV on V)", "starting_structure": "a calculated one from the Open Quantum Materials Database"}, "values": {"sites": {"K": {"Vzz_1e21_V_per_m2": 0.66, "asymmetry": 0.87, "isotope": "39K", "quadrupole_coupling_size_MHz": 0.965, "highest_NQR_line_MHz": 0.54}, "Mn": {"Vzz_1e21_V_per_m2": 0.164, "asymmetry": 0.68, "isotope": "55Mn", "quadrupole_coupling_size_MHz": 1.31, "highest_NQR_line_MHz": 0.365}, "V": {"Vzz_1e21_V_per_m2": 0.124, "asymmetry": 0.18, "isotope": "51V", "quadrupole_coupling_size_MHz": 0.157, "highest_NQR_line_MHz": 0.033}, "Cl1": {"Vzz_1e21_V_per_m2": 9.93, "asymmetry": 0.12, "Vzz_axis": "along its bonds to Mn and V", "isotope": "35Cl", "quadrupole_coupling_size_MHz": 19.6, "highest_NQR_line_MHz": 9.83}, "Cl2": {"Vzz_1e21_V_per_m2": 9.67, "asymmetry": 0.0, "Vzz_axis": "towards a neighbouring Mn", "isotope": "35Cl", "quadrupole_coupling_size_MHz": 19.1, "highest_NQR_line_MHz": 9.55}, "Cl3": {"Vzz_1e21_V_per_m2": 9.69, "asymmetry": 0.0, "Vzz_axis": "towards a neighbouring V", "isotope": "35Cl", "quadrupole_coupling_size_MHz": 19.2, "highest_NQR_line_MHz": 9.58}}}, "ground_state": {"method": "r²SCAN+U", "program": "dft", "energy_above_hull_meV_per_atom": 14, "magnetic_order": "ferromagnetic", "kind_of_order_is_decided_in_this_method": false}, "notes_on_the_results": {"notes": ["By Löwdin's projections, Cl1's p orbital along the axis of Vzz holds 1.79 electrons, and the two across it 1.94 each on average; Cl2's p orbital along the axis of Vzz holds 1.80 electrons, and the two across it 1.94 each on average; Cl3's p orbital along the axis of Vzz holds 1.80 electrons, and the two across it 1.94 each on average. These counts move charge from anions to cations, so they compare only between sites with like neighbours, and to about 0.03 electron. In our tests an imbalance of under 0.2 electron followed the gradient poorly.", "Where the asymmetry is near 1, Vzz's sign and axis say little.", "The remaining notes are on the crystal's structure and ground state.", "The magnetic order is undecided, since the lowest states are too close to rank with confidence.", "The gap depends on the order: in r²SCAN+U and on the same k-points, another state, with opposed spins and no net moment, has a gap that is 0.16 eV wider."]}, "run_times": {"this_property": ["r²SCAN+U single point with electric field gradients (20 atoms, 96 k-points, spin-polarised): 86 s on 16 vCPUs (Intel Xeon).", "r²SCAN+U single point (20 atoms, 96 k-points, spin-polarised): 79 s on 16 vCPUs (Intel Xeon).", "Together these used 44 vCPU-minutes."]}}